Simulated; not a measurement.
{"step": "SiHCl3* → SiCl3* + H*", "face": "Mo(111)", "about": "Part of a network of reactions for the thermal atomic layer deposition of Mo on itself. The slab was cut from the crystal at rev-vdW-DF2's lattice (a = 3.149 Å), and is 9.7 Å thick, with its lowest 50% of atoms held. In rev-vdW-DF2 its surface energy is 8% above that of the lowest face that was tried, (110). In rev-vdW-DF2's tests of this slab with Cl, CO and an adatom, a finer k-mesh than the energies' moved an energy of adsorption by up to 0.03 eV (1.5%), a wider cell (where the site was the same) by 0.010 eV (0.6%), and more held layers by 0.06 eV (3.7%), where the percentages are of those energies' mean size.", "method": "Plane-wave PAW DFT in our DFT code. rev-vdW-DF2 made the structures and vibrations, from starts that learned potentials proposed, and r²SCAN+rVV10, optB88-vdW and RPBE are single points on those structures. optB88-vdW is close kin to rev-vdW-DF2, so their agreement shows little, and RPBE has no dispersion, so it binds large fragments too weakly. A star marks what is adsorbed. Each fragment is alone in its cell on a clean face, where a film that grows is crowded and rough. Energies are electronic, with no zero-point energy unless they say so. The slab is Mo84, with its lowest 42 atoms held, in a cell of 1.20 nm² by 27.5 Å, with a dipole correction. Its k-mesh is 2×2 shifted for structures and 3×3 shifted for energies, which are extrapolated from a Gaussian smearing of 0.2 eV. Each energy had a search for lower electronic states. rev-vdW-DF2's also tested for a magnet, and the other methods have spin only where it found one. Wavenumbers are with the slab held still, so by the reduced mass the stretch of a bond to one of its atoms is too low, by up to about half where that atom is much the lighter. Reactants and products are each at their lowest found, and apart, from runs that aren't among those timed here. For a metal complex that any cycle doses, a whole silane, H2, O2, O3 and N2O, that is only among the forms in which it lands from the gas. Free molecules and solids were relaxed in rev-vdW-DF2 too, in cells and meshes of their own, and each method has one cutoff for them and the slab. Atoms count as bonded within 1.22 times the sum of their covalent radii plus 0.1 Å, and hollows of different stacking aren't told apart.", "search": "The learned potential PET-MAD began 36 scans and 80 guesses with the bonds half made, and refined the lowest. Another learned potential climbed from 32 copies of the lowest tops. DFT tried 3 of the lowest paths, and a lower one may exist. Moves between sites and conformers are taken to be faster than the step. One calculator jumped between all these structures, which is the likely cause of any warning on its trajectory's energy.", "known_errors": ["Against 15 barriers of small molecules on Ru, Rh, Ir and NiAl, derived from measurements (three are those of functionals that match molecular beams, one of them RPBE), the mean absolute error was 0.41 eV (46% of the mean size) in rev-vdW-DF2, 0.50 (55%) in r²SCAN+rVV10, 0.35 (39%) in optB88-vdW and 0.16 (18%) in RPBE. On average rev-vdW-DF2 put the 7 from the gas 0.56 eV (77%) too low, the 5 splittings on the surface 0.29 eV (31%) too low and the 3 recombinations 0.28 eV (22%) too high. In rev-vdW-DF2, 29 differences between them of over 0.2 eV (0.87 on average) were 58% off, and 86% had the right sign. So rev-vdW-DF2 missed our pass mark (0.2 eV and 25%, with differences under 50% off and 85% right in sign). RPBE met it. Trends between faces are barely tested. No measured case had a halogen, a precursor or a large ligand, or was on Mo or a silicide.", "A random 162 steps were searched again on PET-MAD alone, about three times as hard and from another seed. In rev-vdW-DF2 its top was over 0.1 eV lower (about 14% of a typical barrier) in 24, and that much higher in 11. Only 10 of the lower ones were converged saddles that lead to the products, and those were at most 0.5 eV lower.", "As a test of the program alone, VASP made r²SCAN+rVV10 single points on the same structures for 1099 steps of smaller fragments without spin. Its barriers differed from our DFT code's by a mean 0.004 eV (0.6% of their mean size), and by at most 0.03."], "outcome": "The top is a saddle that was converged on DFT's forces, with a negative curvature along its mode. DFT relaxations from its two sides gave the structures before and after it. Those could stop at 0.05 eV/Å, so either may be a shelf and no true minimum. The saddle's mode hardly changes the reacting Si–H distance, so it's mainly another motion, such as a turn, a slide or an approach to the slab.", "top_above_the_reactants_eV": {"rev-vdW-DF2": 0.01, "r²SCAN+rVV10": 0.02, "optB88-vdW": 0.02, "RPBE": 0.05, "range": "0.04 eV, of values near zero (0.01 eV without RPBE)"}, "top_above_the_free_molecule_eV": {"rev-vdW-DF2": -0.7, "r²SCAN+rVV10": -0.81, "optB88-vdW": -0.75, "RPBE": 0.23, "range": "1.04 eV, 167% of their mean size (0.11 eV without RPBE)", "signs": "differ, but only by RPBE's"}, "reaction_energy_eV": {"rev-vdW-DF2": -2.46, "r²SCAN+rVV10": -2.68, "optB88-vdW": -2.39, "RPBE": -2.29, "range": "0.39 eV, 16% of their mean size (0.29 eV without RPBE)", "signs": "agree"}, "rates": {"about": "By transition-state theory, at kT/h over the highest in free energy of the top and the two sides, with no tunnelling, diffusion or count of equivalent paths. Where two fragments meet, a constant is per site, and is to be multiplied by both coverages. The adsorbate's atoms vibrate harmonically on a rigid slab, with imaginary modes and those under 50 cm⁻¹ raised to that, which understates the entropy of what is loosely bound.", "°C": [200, 300, 400], "forward": {"rev-vdW-DF2_zero_point_change_to_the_top_eV": -0.03, "rev-vdW-DF2_prefactor_over_the_top_at_300_°C_per_s": "2.7e+12", "log10_rate_constant_per_s": {"rev-vdW-DF2": [12.6, 12.6, 12.6], "r²SCAN+rVV10": [12.4, 12.5, 12.5], "optB88-vdW": [12.5, 12.5, 12.5], "RPBE": [12.2, 12.3, 12.3], "range": [0.4, 0.3, 0.3], "range_without_RPBE": [0.2, 0.1, 0.1]}}, "backward": {"rev-vdW-DF2_zero_point_change_to_the_top_eV": 0.0, "rev-vdW-DF2_prefactor_over_the_top_at_300_°C_per_s": "1.2e+13", "log10_rate_constant_per_s": {"rev-vdW-DF2": [-13.3, -8.6, -5.4], "r²SCAN+rVV10": [-15.8, -10.7, -7.2], "optB88-vdW": [-12.6, -8.1, -4.9], "RPBE": [-11.9, -7.5, -4.4], "range": [3.9, 3.2, 2.8], "range_without_RPBE": [3.2, 2.6, 2.3]}}, "from_the_gas": {"about": "Of an ideal gas that is trapped at every collision, and then either leaves or takes this step, on 15 sites a nm².", "collisions_per_site_and_s_at_10_Pa": [6900.0, 6300.0, 5800.0], "log10_chance_per_collision": {"rev-vdW-DF2": [0.0, 0.0, 0.0], "r²SCAN+rVV10": [0.0, 0.0, 0.0], "optB88-vdW": [0.0, 0.0, 0.0], "RPBE": [-5.9, -5.3, -4.9], "range": [5.9, 5.3, 4.9], "range_without_RPBE": [0.0, 0.0, 0.0]}}}, "in_rev-vdW-DF2": {"apart": {"SiHCl3*": "Cl to 1 Mo (×2)", "SiCl3*": "Cl to 1 Mo (×3); Si to 4 Mo", "H*": "H to 2 Mo"}, "along_the_path": {"before": {"eV_against_the_top_on_the_structures_mesh": -0.01, "parting_Si2–H3_Å": 1.51, "bonded": "Cl to 1 Mo (×2)"}, "top": {"eV_against_the_top_on_the_structures_mesh": 0.0, "parting_Si2–H3_Å": 1.52, "bonded": "H to 1 Mo; Cl to 1 Mo (×2)"}, "after": {"eV_against_the_top_on_the_structures_mesh": -6.17, "parting_Si2–H3_Å": 3.49, "bonded": "Cl to 3 Mo (×2); Si to 7 Mo; H to 2 Mo; Cl to 2 Mo"}}, "at_the_top": {"bonds_to_the_slab_Å": {"H3–Mo(s)": [2.12], "Cl4–Mo(s)": [2.71], "Cl5–Mo(s)": [2.7]}, "own_bonds_Å": {"Cl1–Si2": 2.05, "Si2–H3": 1.52, "Si2–Cl4": 2.11, "Si2–Cl5": 2.11}, "bader_charge_e": -0.23, "bader_charges_e": {"Cl1": -0.72, "Si2": 2.6, "H3": -0.63, "Cl4": -0.74, "Cl5": -0.74}, "work_function_eV": {"clean": 4.27, "with_it": 4.0}, "d_band_centre_of_the_bonded_atoms_when_clean_eV": -0.09, "largest_move_of_a_slab_atom_Å": 0.06, "wavenumbers_cm-1": "91i 37 38 41 64 99 144 162 172 272 444 468 523 543 1838", "structure_Å": "Cl1 0.00 0.00 4.61; Si2 0.55 0.70 2.76; H3 0.15 -0.21 1.60; Cl4 2.66 0.72 2.68; Cl5 -0.06 2.71 2.64; Mo(s) -1.02 -0.98 0.01; Mo(s) 3.23 0.48 0.04; Mo(s) -0.18 3.42 0.04"}}, "notes": ["SiHCl3* is taken as it lands from the gas, with no full bond from its Si to the slab. A form with one may be much lower, and may be the one in which it lands on another face.", "Past the top further bonds part, to give 3 Cl* + H* + Si*, so the path doesn't end at the equation's products, and any backward rate follows only from detailed balance.", "In RPBE the reactant lies above the free molecule at this structure, so that method's rates here mean little."], "doubts": ["Some of these results are doubtful; see the notes after them."], "notes_on_the_results": {"doubts": ["On PET-MAD the molecule broke as it landed in 76 of 112 tries, so it probably also has a faster way to split than this one."]}, "run_times": ["a search for a fragment's poses with the learned potential PET-MAD (89 atoms): 613 s on 16 vCPUs (AMD EPYC).", "a search for a step's saddles with the learned potential PET-MAD (89 atoms): 4,237 s on 16 vCPUs (Intel Xeon).", "rev-vdW-DF2 search for a saddle and its ends in our DFT code, with the learned potential PET-MAD choosing the steps (89 atoms): 5,615 s on 16 vCPUs (AMD EPYC).", "rev-vdW-DF2 relaxation of a slab in our DFT code (84 atoms): 71 s on 16 vCPUs (Intel Xeon).", "rev-vdW-DF2 single point on a slab in our DFT code, with a search for lower electronic states, 2 runs (84 atoms): 73 to 595 s each on 16 vCPUs (AMD EPYC, Intel Xeon).", "r²SCAN+rVV10 single point on a slab in our DFT code, with a search for lower electronic states, 2 runs (84 to 89 atoms): 220 to 262 s each on 16 vCPUs (AMD EPYC).", "optB88-vdW single point on a slab in our DFT code, with a search for lower electronic states, 2 runs (84 to 89 atoms): 70 to 80 s each on 16 vCPUs (AMD EPYC).", "RPBE single point on a slab in our DFT code, with a search for lower electronic states, 2 runs (84 to 89 atoms): 80 to 259 s each on 16 vCPUs (AMD EPYC, Intel Xeon).", "searches for saddles and their ends with a learned potential, and not DFT (89 atoms): 31 s on one shared H100.", "a run of our DFT code that needed more memory (89 atoms): 952 s on 16 vCPUs (Intel Xeon).", "rev-vdW-DF2 single point on a slab in our DFT code, with a search for lower electronic states (89 atoms): 413 s on 32 vCPUs (AMD EPYC).", "rev-vdW-DF2 force constants of an adsorbate by finite differences in our DFT code (89 atoms): 1,311 s on 16 vCPUs (Intel Xeon)."]}